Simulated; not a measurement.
{"formula": "Tm6Zn23", "space_group": "Fm-3m", "property": "phonon spectrum", "method": {"name": "harmonic phonons by finite displacements in r²SCAN", "program": "Our DFT code for the forces and phonopy 4.13 for the interpolation, with our own scripts for the force constants and sums", "known_error": "In our tests on crystals that r²SCAN makes metals without moments, the entropy at 298 K was typically 2% from the measured one and at worst 13% too low (13 crystals), the highest optical frequency at Γ, without any longitudinal shift, typically 4% and at worst 14% (14), and the zone's boundary wasn't tested."}, "notes": ["The force constants are from frozen waves at 3 distinct wavevectors, on a superlattice that is at least 17 Å across.", "The electrons are smeared by 0.15 eV, which weakens any anomaly that comes from the Fermi surface.", "The sums over the modes are given whether or not the crystal survives to each temperature, and leave out anharmonicity, thermal expansion and the electrons' part.", "The sums also lack the part of the 4f electrons that are held in the core.", "The k-points can move a metal's low modes far: in our tests a denser mesh raised one by half in one metal, and made a large imaginary one real in another.", "An instability that the Fermi surface causes between the calculated wavevectors could be missed, as could a weak one to a uniform strain.", "The Debye temperature is that of a Debye spectrum with the same mean frequency, and can lie far from the usual one, which rests on the sound waves.", "The dispersion's lines are in the reciprocal axes of the conventional cell, and run from Γ up to the wave that doubles the primitive cell. A point with * is interpolated, which is least sure for the lowest branches, and can make a real mode imaginary.", "Our tests of these vibrations against measurement had no crystal with a partly filled 4f shell in the core.", "The remaining notes are on the crystal's structure and ground state.", "Tm is calculated as trivalent, with its 4f electrons held in the core, so their moment and levels are left out. Its PAW file is pslibrary's, regenerated with an added f projector that was set by agreement with VASP."], "structure": {"cell": {"a": 12.437}, "sites": [["Tm", "24e", 0.2946, 0, 0], ["Zn", "4a", 0, 0, 0], ["Zn", "24d", 0, 0.25, 0.25], ["Zn", "32f", 0.1229, 0.1229, 0.1229], ["Zn", "32f", 0.3288, 0.3288, 0.3288]], "relaxed_in": "r²SCAN", "starting_structure": "a calculated one from the Materials Project"}, "values": {"has_imaginary_modes": false, "highest_frequency_cm-1": 240, "optical_frequencies_at_gamma_cm-1": [53, 53, 62, 62, 62, 85, 85, 85, 90, 90, 90, 93, 93, 93, 95, 95, 95, 97, 98, 98, 98, 105, 105, 105, 109, 109, 115, 115, 115, 116, 116, 116, 123, 123, 123, 125, 125, 125, 125, 128, 128, 128, 128, 128, 128, 128, 128, 137, 139, 139, 145, 145, 145, 149, 149, 149, 160, 160, 160, 161, 161, 161, 161, 167, 167, 167, 169, 169, 169, 173, 185, 185, 187, 187, 187, 198, 198, 198, 201, 236, 236, 236, 240, 240], "frequencies_at_zone_boundary_cm-1": {"L": [43, 43, 54, 54, 56, 56, 70, 77, 82, 82, 82, 82, 88, 90, 91, 92, 92, 94, 94, 94, 98, 99, 104, 104, 105, 105, 110, 110, 112, 112, 112, 113, 113, 119, 122, 122, 123, 123, 123, 124, 128, 128, 129, 129, 129, 129, 132, 132, 133, 135, 135, 135, 136, 139, 139, 140, 146, 147, 147, 151, 151, 157, 157, 160, 161, 161, 163, 163, 167, 172, 174, 174, 177, 177, 185, 185, 192, 192, 193, 193, 196, 223, 225, 237, 237, 237, 237], "X": [47, 56, 56, 64, 64, 66, 66, 67, 68, 79, 80, 83, 83, 83, 83, 87, 94, 97, 99, 102, 103, 103, 103, 103, 104, 109, 110, 110, 113, 114, 114, 116, 116, 119, 119, 120, 120, 122, 125, 125, 127, 127, 129, 129, 130, 132, 132, 133, 133, 133, 134, 135, 135, 138, 138, 139, 145, 145, 149, 150, 151, 152, 152, 157, 160, 165, 165, 165, 166, 169, 169, 177, 180, 180, 184, 186, 186, 196, 196, 199, 199, 223, 232, 233, 234, 234, 240]}, "dispersion_cm-1": {"(ζ, 0, 0)": {"ζ = 0": [0, 0, 0, 53, 53, 62, 62, 62, 85, 85, 85, 90, 90, 90, 93, 93, 93, 95, 95, 95, 97, 99, 99, 99, 105, 105, 105, 109, 109, 115, 115, 115, 116, 116, 116, 123, 123, 123, 125, 125, 125, 125, 128, 128, 128, 128, 128, 128, 128, 128, 137, 139, 139, 145, 145, 145, 149, 149, 149, 160, 160, 160, 161, 161, 161, 161, 167, 167, 167, 169, 169, 169, 173, 185, 185, 187, 187, 187, 198, 198, 198, 201, 236, 236, 236, 240, 240], "ζ = 1/2*": [35, 35, 50, 50, 59, 60, 60, 71, 80, 80, 85, 86, 86, 90, 92, 92, 92, 92, 95, 96, 96, 99, 100, 100, 107, 107, 108, 108, 113, 113, 116, 117, 118, 118, 121, 122, 122, 124, 124, 125, 128, 128, 128, 129, 129, 129, 130, 130, 130, 131, 135, 137, 137, 139, 139, 145, 146, 148, 148, 156, 158, 158, 160, 160, 160, 160, 160, 166, 168, 168, 171, 174, 175, 175, 184, 188, 188, 191, 197, 197, 197, 214, 234, 235, 235, 237, 240], "ζ = 1": [47, 56, 56, 64, 64, 66, 66, 67, 68, 79, 80, 83, 83, 83, 83, 87, 94, 97, 99, 102, 103, 103, 103, 103, 104, 109, 110, 110, 113, 114, 114, 116, 116, 119, 119, 120, 120, 122, 125, 125, 127, 127, 129, 129, 130, 132, 132, 133, 133, 133, 134, 135, 135, 138, 138, 139, 145, 145, 149, 150, 151, 152, 152, 157, 160, 165, 165, 165, 166, 169, 169, 177, 180, 180, 184, 186, 186, 196, 196, 199, 199, 223, 232, 233, 234, 234, 240]}, "(ζ, ζ, 0)": {"ζ = 0": [0, 0, 0, 53, 53, 62, 62, 62, 85, 85, 85, 90, 90, 90, 93, 93, 93, 95, 95, 95, 97, 99, 99, 99, 105, 105, 105, 109, 109, 115, 115, 115, 116, 116, 116, 123, 123, 123, 125, 125, 125, 125, 128, 128, 128, 128, 128, 128, 128, 128, 137, 139, 139, 145, 145, 145, 149, 149, 149, 160, 160, 160, 161, 161, 161, 161, 167, 167, 167, 169, 169, 169, 173, 185, 185, 187, 187, 187, 198, 198, 198, 201, 236, 236, 236, 240, 240], "ζ = 1/2*": [36, 48, 52, 56, 61, 63, 65, 75, 77, 78, 83, 84, 86, 89, 91, 92, 93, 94, 94, 96, 97, 99, 100, 104, 106, 109, 110, 111, 112, 112, 113, 114, 117, 117, 121, 122, 124, 124, 124, 125, 125, 126, 128, 129, 130, 130, 131, 131, 133, 134, 134, 136, 137, 137, 138, 142, 143, 145, 150, 152, 154, 157, 157, 159, 159, 162, 163, 164, 165, 173, 173, 174, 178, 179, 182, 184, 191, 192, 194, 196, 197, 220, 230, 234, 237, 238, 238], "ζ = 1": [47, 56, 56, 64, 64, 66, 66, 67, 68, 79, 80, 83, 83, 83, 83, 87, 94, 97, 99, 102, 103, 103, 103, 103, 104, 109, 110, 110, 113, 114, 114, 116, 116, 119, 119, 120, 120, 122, 125, 125, 127, 127, 129, 129, 130, 132, 132, 133, 133, 133, 134, 135, 135, 138, 138, 139, 145, 145, 149, 150, 151, 152, 152, 157, 160, 165, 165, 165, 166, 169, 169, 177, 180, 180, 184, 186, 186, 196, 196, 199, 199, 223, 232, 233, 234, 234, 240]}, "(ζ, ζ, ζ)": {"ζ = 0": [0, 0, 0, 53, 53, 62, 62, 62, 85, 85, 85, 90, 90, 90, 93, 93, 93, 95, 95, 95, 97, 99, 99, 99, 105, 105, 105, 109, 109, 115, 115, 115, 116, 116, 116, 123, 123, 123, 125, 125, 125, 125, 128, 128, 128, 128, 128, 128, 128, 128, 137, 139, 139, 145, 145, 145, 149, 149, 149, 160, 160, 160, 161, 161, 161, 161, 167, 167, 167, 169, 169, 169, 173, 185, 185, 187, 187, 187, 198, 198, 198, 201, 236, 236, 236, 240, 240], "ζ = 1/4*": [26, 26, 51, 54, 54, 61, 61, 65, 82, 82, 87, 87, 88, 88, 91, 94, 94, 95, 95, 96, 97, 97, 97, 98, 105, 108, 108, 111, 112, 112, 114, 114, 118, 120, 120, 122, 123, 123, 123, 126, 126, 128, 128, 128, 128, 128, 130, 130, 130, 131, 135, 137, 137, 140, 142, 142, 149, 149, 149, 155, 155, 158, 158, 161, 162, 162, 165, 165, 168, 170, 170, 172, 173, 179, 186, 186, 188, 188, 197, 197, 198, 212, 233, 236, 236, 239, 239], "ζ = 1/2": [43, 43, 54, 54, 56, 56, 70, 77, 82, 82, 82, 82, 88, 90, 91, 92, 92, 94, 94, 94, 98, 99, 104, 104, 105, 105, 110, 110, 112, 112, 112, 113, 113, 119, 122, 122, 123, 123, 123, 124, 128, 128, 129, 129, 129, 129, 132, 132, 133, 135, 135, 135, 136, 139, 139, 140, 146, 147, 147, 151, 151, 157, 157, 160, 161, 161, 163, 163, 167, 172, 174, 174, 177, 177, 185, 185, 192, 192, 193, 193, 196, 223, 225, 237, 237, 237, 237]}}, "density_of_states": {"bin_width_cm-1": 20, "percent_of_modes": [0, 1, 5, 6, 14, 15, 24, 10, 11, 8, 0, 6]}, "mean_frequency_cm-1": 133, "mean_frequency_by_element_cm-1": {"Tm": 97, "Zn": 142}, "debye_temperature_of_the_mean_frequency_K": 254, "widest_gap_cm-1": 0, "zero_point_energy_meV_per_atom": 24.7, "vibrational_free_energy_meV_per_atom": {"50 K": 24, "100 K": 19, "200 K": -4, "298 K": -38, "600 K": -187, "1000 K": -445}, "vibrational_entropy_J_per_K_mol_atoms": {"50 K": 4.4, "100 K": 14.2, "200 K": 28.8, "298 K": 38.2, "600 K": 55.3, "1000 K": 68.0}, "isochoric_heat_capacity_J_per_K_mol_atoms": {"50 K": 9.4, "100 K": 18.4, "200 K": 23.0, "298 K": 24.0, "600 K": 24.7, "1000 K": 24.9}, "isochoric_specific_heat_at_298_K_J_per_g_K": 0.277, "mean_on_site_force_constant_N_per_m": {"Tm": 103, "Zn": 85}, "rms_displacement_along_one_axis_at_298_K_Å": {"Tm": 0.083, "Zn": 0.093}, "rms_displacement_along_one_axis_at_0_K_Å": {"Tm": 0.034, "Zn": 0.045}}, "ground_state": {"method": "r²SCAN", "program": "our DFT code", "energy_above_hull_meV_per_atom": 13, "magnetic_order_without_4f_moments": "none"}, "notes_on_the_results": {"notes": ["The zone's boundary is listed only where a wave doubles the cell. The softest mode there has 56% of its kinetic energy on Tm and 44% on Zn, and moves the atoms mostly across the wavevector. Zn moves furthest.", "The spectrum has no gap wider than 6 cm⁻¹."]}, "run_times": {"this_property": ["Our DFT code, r²SCAN single point, 28 runs: from 12 s (29 atoms, 6×6×6 k-mesh) to 21 min (58 atoms, 108 k-points) on 16 vCPUs, summing to 2.8 h.", "phonopy, phonon spectrum and thermal properties from given force constants (29 atoms): 3 s on 4 vCPUs (AMD EPYC).", "phonopy, phonon density of states from given force constants (29 atoms): 3 s on 4 vCPUs (AMD EPYC).", "phonopy, phonon dispersion from given force constants (29 atoms): 2 s on 4 vCPUs (AMD EPYC).", "Together these used 45 vCPU-hours."]}}